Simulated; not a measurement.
{"formula": "YNpO4(OH)2", "space_group": "P-1", "property": "Mössbauer parameters", "of": {"nucleus": "237Np"}, "method": {"name": "r²SCAN", "program": "dft", "known_error": "In our tests its isomer shifts missed 6 measured ones by 6 mm/s on average, of a range of 92."}, "notes": ["The parameters are for atoms at rest. They are calculated with harder PAW data than usual. Velocities are for the γ ray of 59.54 keV. The coupling is eQVzz, for the ground level's tabulated quadrupole moment Q of +3886 mb (Stone, IAEA, INDC(NDS)-0833, 2021).", "The isomer shift is against NpAl₂, from the density at the nucleus by a straight line that is fitted to the measured shifts of 6 sites. So few sites, of which only one is in a metal, make the known error itself unsure. The one of Np(VI) was missed by 16 mm/s when it was left out of the fit. We haven't compared this nucleus's calculated couplings with measured ones.", "Spin–orbit coupling is left out, which can move the gradients at and beside Np. In our tests it moved some heavy elements' by next to nothing, and Bi's in Bi₂Se₃ by over half.", "The remaining notes are on the crystal's structure and ground state.", "Where empty 5f levels set the gap, that in r²SCAN can be far narrower than a hybrid functional's, and we haven't tested it against measurement.", "With spin–orbit coupling a gap in r²SCAN is usually too narrow, so it needn't be nearer the real one than the gap without."], "structure": {"cell": {"a": 5.108, "b": 5.291, "c": 5.906, "alpha": 63.22, "beta": 67.24, "gamma": 63.58}, "sites": [["Y", "1a", 0, 0, 0], ["Np", "1h", 0.5, 0.5, 0.5], ["O", "2i", 0.0764, 0.7502, 0.7461], ["O", "2i", 0.2762, 0.5763, 0.2701], ["O", "2i", 0.4037, 0.1428, 0.721], ["H", "2i", 0.1009, 0.2575, 0.2708]], "relaxed_in": "r²SCAN", "starting_structure": "a calculated one from the Alexandria database"}, "values": {"sites": {"Np": {"isomer_shift_mm_per_s": -81, "quadrupole_coupling_mm_per_s": -125.08, "Vzz_1e21_V_per_m2": -63.9, "asymmetry": 0.38, "Vzz_axis": "at 84° to its shortest bond (to O)"}}}, "ground_state": {"method": "r²SCAN", "program": "dft", "energy_above_hull_meV_per_atom": 41, "magnetic_order": "none"}, "run_times": {"this_property": ["r²SCAN single point with electric field gradients (10 atoms, 336 k-points, 800 eV cutoff): 25 s on 16 vCPUs (Intel Xeon)."]}}